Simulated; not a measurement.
{"title": "A matched pair for the selective deposition of Ru: Ru(tmm)(CO)₃, with EtOH as the inhibitor, on Ru(0001) and on SiO₂", "precursor": "Ru(tmm)(CO)₃ [tricarbonyl(trimethylenemethane)ruthenium]", "inhibitor": "EtOH [ethanol]", "co-reactant": "H₂ [hydrogen]", "series": ["Selective deposition: Ru(tmm)(CO)₃ [tricarbonyl(trimethylenemethane)ruthenium], after EtOH [ethanol], on two surfaces. The first is each member in turn, and the second is amorphous SiO₂ with 4.1 OH per nm²", "Selective deposition: each precursor, after EtOH [ethanol], on two surfaces. The first is bare Ru(0001), and the second is amorphous SiO₂ with 4.1 OH per nm²", "Selective deposition: Ru(tmm)(CO)₃ [tricarbonyl(trimethylenemethane)ruthenium], after each inhibitor, on two surfaces. The first is bare Ru(0001), and the second is amorphous SiO₂ with 4.1 OH per nm²", "Selective deposition: Ru(tmm)(CO)₃ [tricarbonyl(trimethylenemethane)ruthenium], after EtOH [ethanol], on two surfaces. The first is bare Ru(0001), and the second is each member in turn"], "method": "Plane-wave PAW DFT, on periodic slabs. Learned potentials quenched any glass and proposed the poses and paths, and r²SCAN+rVV10 refined the lowest, so it gives the structures, bond lengths and charges. The other functionals' energies are single points on those structures, with hybrids only where the slab has a gap. A lower pose or path may exist, and only a few sorts of first reaction were searched. On a layer those were up to three sorts at what is left of the surface, and one attack on the inhibitor.", "known_errors": "Such calculations failed our test of whether they predict a measured selectivity. A kinetic rule, which we fixed beforehand, turned their energies into a call of growth on one surface, on the other, or with no selectivity. It was right for 22 of 50 published cases (44%), where always saying “no selectivity” is right for 25. Of the 25 selective cases it got 6 and had 3 backwards, and it called 9 of the other 25 selective. Where all the functionals agreed it was right for 19 of 38. On 24 further cases it got 11, as does that same guess. This tests the slabs, the energies and that rule together, and says nothing of any one energy's accuracy. The simpler comparisons of rates that are given here weren't tested themselves, and neither they nor the methods' agreement should be read as a forecast of whether or where a film grows. Each surface is one small, ideal patch, which is taken to stay as it is. A rate is that of the most reactive site that was found, however scarce, so a face with few such sites can seem as reactive as one with many. Steps, grain boundaries, dirt, later reactions, the precursor's decomposition in the gas and the growth of nuclei are left out, so a ratio of first steps' rates isn't a film's selectivity. This method's transition states missed our check against measurements: r²SCAN+rVV10 put 18 of 19, mostly of small molecules on silicon and metals, lower against the gas than experiments do, and was off by 0.38 eV on average (76% of their mean size, or 3.7 decades in a rate at 250 °C), and rev-vdW-DF2 by 0.30 eV (59%). A second check judged r²SCAN+rVV10's mean errors by pass marks that we fixed beforehand. Its measurements are mostly of small molecules, and its desorptions mostly of weakly bound ones, near 200 K. The 55 free-energy barriers to desorption from metals were 22% off, mostly too high, which passes, but is no better than guessing one value for all (rev-vdW-DF2 was 30% off, mostly too low, and misses). Without Au and Ag r²SCAN+rVV10's error is 32%, which would miss. The 31 on bare oxides and graphite were 18% off, which passes (rev-vdW-DF2 was 29% off, and misses). The 20 prefactors of desorption were 1.5 decades off, mostly too high, which only just passes, but is no better than guessing one value for all. The 16 free-energy barriers to a first reaction on metals were 26% off, mostly too low, which misses (rev-vdW-DF2 was 26% off, mostly too low, and misses). The 14 free-energy barriers to a layer's decomposition on metals were 51% off, mostly too high, which misses, and is no better than guessing one value for all (rev-vdW-DF2 was 50% off, and misses). The worst was four times too high, in a perfect layer that left its fragments no free site, and 3 more layers gave no value. The 10 chances that a precursor reacts at a collision were 4.2 decades off, too high in 8, which misses, and is no better than guessing one value for all (rev-vdW-DF2 was 4.0 decades off, too high in 8, and misses). About half of those references are our estimates from the dose that saturates a face, whereas the calculation is for its best site. The 12 chances that H₂ or CH₄ reacts at a collision with a metal were 1.6 decades off, too high in 12, which passes (rev-vdW-DF2 was 1.0 decades off, too high in 10, and passes). The 43 full layers' densities were 27% off, which misses. On metals the outcome was right for 42 of 43 molecules that react on heating, and 18 of 27 that leave whole, which misses. Another 5 of its slowest cases hadn't ended. No rate was checked for a precursor of Mo, Ru or Hf, on a native oxide, or for any precursor on a layer. The SiO₂ slab isn't in its lowest form. The values here count from the slab as it was prepared, unless they say otherwise.", "definitions": "Energies are electronic ones, in eV, with no zero-point term. A binding energy, a top and a reaction energy count from the surface and the molecule apart, and are negative where they lie lower. A reaction's top is its highest saddle, or what stands in for one, and its products may lie higher still. Its barrier is that top above the whole molecule's bound state, as it's given. No barrier was searched between that state and the gas or a path's start, so the desorption barrier is taken as the binding's size. A reaction's values are those of the site where its path was followed, and its product may lie lower at another. A table of the fastest reaction's rates takes each method's own fastest at each temperature. But on a layer each reaction's way in from the gas was followed too, and gives the top where it's the harder step. A layer's loss counts from the intact layer, with any co-reactant apart. It's that of one of the better-held molecules, so a weaker one may go sooner, and the last ones later. A method that has no value for it is given r²SCAN+rVV10's in the fates. Those and the uptakes are a freshly dosed layer's, before any co-reactant. A star marks what is bound to the surface, and ·H a molecule or ligand that has taken up a hydrogen.", "rates": {"about": "Rates are by transition-state theory, from each named method's energies on r²SCAN+rVV10's structures, with a value for each temperature. The spread is the range of the methods' logarithms. rev-vdW-DF2 and optB88-vdW are close kin, so their agreement shows little. Gases are ideal, with their translation, rigid rotation, symmetry number and spin. Calculated vibrations are r²SCAN+rVV10's harmonic ones, of the whole molecule and of the surface's light atoms that it engages. A small imaginary one counts as real, and any under 50 cm⁻¹ is raised to that. Estimated vibrations come from a rule of ours, which turns a gas's rigid motions into soft vibrations and is fitted to calculated ones, so their prefactors are only typical ones. On 919 calculated states, most of them outside that fit, it misses the free energy's thermal part by 12% on average (about 13-fold in a rate at 280 °C), and by far more with bulky ligands, so it's shifted to match a like calculated state where there is one. For a bulky precursor that is bonded or reacting on an insulator's layer, that shift instead comes from fits of ours to how tightly its structure is held, made on about 4,000 calculated states. With each face left out in turn, they miss those states' thermal part by 5% on average (about threefold in a rate at 250 °C). They're less sure in the most crowded states, and at a top that is no saddle. On a conductor's layer the same fits are used, and are less sure, since they were made on insulators. They're corrected there by half of their mean miss on the clean face, for that precursor or else for others. Every site is taken to cover 0.2 nm², to match the calculated one, to ignore its neighbours and to trap each molecule that strikes it while it's empty. Desorption follows from that by detailed balance. “At once” marks a constant over kT/h, about 10¹³ s⁻¹, where this theory fails and no spread is given. A reaction's rate is how fast an unreacted site is converted for good, if that were its only reaction. A product can fall back until its by-product leaves, or until a further step uses it up, which is assumed to take a second. Only the time that a site spends unreacted is counted, unless a reaction's note says otherwise, so a rate can exceed that step's. A layer's group that leaves as a molecule counts as lost only once it's in the gas. An H atom that splits off an arriving molecule on a metal is assumed not to return. The rate includes the wait for a molecule, so it can't exceed the collisions, and methods that all reach that limit may still differ on the barrier. Tunnelling, other conformers and a weakly bound molecule's free gliding are left out, so the spread isn't the whole error. These are single steps on an ideal face, and not rates of growth.", "celsius": [150, 250, 350], "pressures_Pa": {"precursor": 10, "inhibitor": 100, "co-reactant": 100}}, "surfaces": {"Ru(0001)": {"is": "bare Ru(0001)", "work_function_eV": {"r²SCAN+rVV10": 5.15}}, "SiO₂": {"is": "amorphous SiO₂ with 4.1 OH per nm²", "note": "This is one patch of 1.5 nm² of one glass, whose sites differ from each other and from other patches'. It has strained small rings, and hollows about 5 Å deep.", "its_form_here": "These are the values of another form of the surface, 0.02 eV below the prepared one in r²SCAN+rVV10, to which it relaxed once a molecule was taken off.", "slab's_band_edges_from_the_vacuum_eV": {"r²SCAN+rVV10": {"highest_filled": -7.92, "lowest_empty": -1.73}, "HSE06-D3(BJ)": {"highest_filled": -8.86, "lowest_empty": -1.55}}}}, "precursor_on_the_clean_surfaces": {"Ru(0001)": {"cell": "1.01 nm², 64 atoms before the gas, 3×3 k-points and 540 eV", "doubts": ["Some of these results are doubtful; see the notes after them."], "whole_molecule": {"held_by": "10 bonds between its C and the face's Ru, 3 bonds between its Ru and the face's Ru and 1 bond between its O and the face's Ru", "shortest_distances_Å": {"its C to the face's Ru": 2.0, "its Ru to the face's Ru": 2.66, "its O to the face's Ru": 2.19}, "its_most_stretched_bond": "Ru–C, by 61%", "bader_charge_of_the_bound_molecule_e": -1.39, "binding_energy_eV": {"r²SCAN+rVV10": -4.17, "rev-vdW-DF2": -3.54, "optB88-vdW": -3.2, "spread": "0.97 eV (23%)"}, "vibrations": "calculated", "desorption": {"log10_prefactor_per_second_at_250_C": 18.9, "log10_rate_constant_per_second": {"r²SCAN+rVV10": [-32.3, -22.5, -15.8], "rev-vdW-DF2": [-24.7, -16.3, -10.7], "optB88-vdW": [-20.7, -13.1, -8.0], "spread": [11.6, 9.4, 7.8]}}}, "fastest_reaction_by_r²SCAN+rVV10_at_250_C": {"equation": "Ru(tmm)(CO)₃ → C₇H₅O₃Ru* + H*, by C–H scission", "doubts": ["Its top is the highest structure on the lowest way through all that DFT's search calculated, and may be no true saddle.", "Some of these results are doubtful; see the notes after them."], "sort": "scission of one of its C–H bonds", "lengths_at_its_top_Å": {"C–H, parting": 1.57}, "bader_charge_of_the_gas's_atoms_at_its_end_e": -1.74, "reaction_energy_eV": {"r²SCAN+rVV10": -4.55, "rev-vdW-DF2": -3.88, "optB88-vdW": -3.49, "spread": "1.06 eV (23%)"}, "vibrations": "calculated", "log10_prefactor_per_second_at_250_C": 13.1, "notes_on_the_results": {"doubts": ["An approximate top stands in for its transition state, so its rate is rough."]}}, "other_reactions": [{"equation": "Ru(tmm)(CO)₃ → Ru(tmm)(CO)₂* + CO*", "doubts": ["Some of these results are doubtful; see the notes after them."], "r²SCAN+rVV10": {"reaction_energy_eV": -4.26}, "notes_on_the_results": {"doubts": ["At 250 °C its product mostly falls back.", "Its top has no imaginary vibration among the atoms that were moved, so it's very flat, or needs more of the face to move.", "Its reaction energy is that of a lower form of the product, to which no way was calculated."]}}], "notes_on_the_results": {"doubts": ["The bound molecule has a bond far longer than in the gas (Ru–C, by 61%), so it's only loosely called whole. Its binding, and the barriers that count from it, are those of a molecule that has already opened or partly come apart."]}}, "SiO₂": {"cell": "1.45 nm², 101 atoms before the gas, 1×1 k-points and 540 eV", "whole_molecule": {"held_by": "1 hydrogen bond between its O and the face's H", "shortest_distances_Å": {"its O to the face's H": 2.04}, "bader_charge_of_the_bound_molecule_e": 0.04, "binding_energy_eV": {"r²SCAN+rVV10": -0.86, "rev-vdW-DF2": -0.73, "optB88-vdW": -1.06, "HSE06-D3(BJ)": -0.93, "ωB97M-V": -0.89, "spread": "0.33 eV (38%)"}, "vibrations": "calculated", "desorption": {"log10_prefactor_per_second_at_250_C": 17.6, "log10_rate_constant_per_second": {"r²SCAN+rVV10": [8.8, 10.5, 11.6], "rev-vdW-DF2": [10.3, 11.7, 12.7], "optB88-vdW": [6.3, 8.5, 9.9], "HSE06-D3(BJ)": [7.9, 9.8, 11.0], "ωB97M-V": [8.4, 10.2, 11.4], "spread": [4.0, 3.2, 2.8]}}}, "fastest_reaction_by_r²SCAN+rVV10_at_250_C": {"equation": "O–H* + Ru(tmm)(CO)₃ → O–Ru(CO)₃(tmm·H)*", "doubts": ["Some of these results are doubtful; see the notes after them."], "sort": "addition of the face's O–H to its tmm ligand and its Ru", "lengths_at_its_top_Å": {"O–H, parting": 1.51, "H–C, forming": 1.3, "Ru–O, forming": 3.41}, "bader_charge_of_the_gas's_atoms_at_its_end_e": 0.73, "reaction_energy_eV": {"r²SCAN+rVV10": -1.23, "rev-vdW-DF2": -1.05, "optB88-vdW": -1.39, "HSE06-D3(BJ)": -1.19, "ωB97M-V": -1.33, "spread": "0.34 eV (28%)"}, "vibrations": "calculated", "log10_prefactor_per_second_at_250_C": 12.0, "notes_on_the_results": {"doubts": ["By r²SCAN+rVV10 at 250 °C its product mostly falls back, so its rate rests on the assumed further step, and would be higher if that is quicker.", "Its reaction energy is that of a lower form of the product, to which no way was calculated."]}}, "other_reactions": [{"equation": "Ru(tmm)(CO)₃ → Ru(tmm)(CO)₂* + CO", "doubts": ["Some of these results are doubtful; see the notes after them."], "r²SCAN+rVV10": {"reaction_energy_with_the_by_product_in_the_gas_eV": 0.93}, "notes_on_the_results": {"doubts": ["Its saddle is very loose, or another motion's."]}}]}}, "inhibitor_on_the_clean_surfaces": {"Ru(0001)": {"cell": "1.01 nm², 64 atoms before the gas, 3×3 k-points and 540 eV", "whole_molecule": {"held_by": "1 bond between its O and the face's Ru", "shortest_distances_Å": {"its O to the face's Ru": 2.25}, "bader_charge_of_the_bound_molecule_e": 0.02, "binding_energy_eV": {"r²SCAN+rVV10": -1.01, "rev-vdW-DF2": -0.82, "optB88-vdW": -0.85, "spread": "0.19 eV (19%)"}, "vibrations": "calculated", "desorption": {"log10_prefactor_per_second_at_250_C": 16.4, "log10_rate_constant_per_second": {"r²SCAN+rVV10": [5.4, 7.5, 8.9], "rev-vdW-DF2": [7.6, 9.3, 10.5], "optB88-vdW": [7.2, 9.0, 10.2], "spread": [2.2, 1.8, 1.6]}}}, "fastest_reaction_by_r²SCAN+rVV10_at_250_C": {"equation": "EtOH → C₂H₅O* + H*, by C–H scission", "doubts": ["Some of these results are doubtful; see the notes after them."], "sort": "scission of one of its C–H bonds", "lengths_at_its_top_Å": {"C–H, parting": 1.52}, "bader_charge_of_the_gas's_atoms_at_its_end_e": -0.55, "vibrations": "calculated", "log10_prefactor_per_second_at_250_C": 12.0, "notes_on_the_results": {"doubts": ["By r²SCAN+rVV10 at 250 °C its H could return within a second, so its rate holds only if that H is carried off."]}}, "other_reactions": [{"equation": "EtOH → OEt* + H*, by O–H scission"}]}, "SiO₂": {"cell": "1.45 nm², 101 atoms before the gas, 1×1 k-points and 540 eV", "whole_molecule": {"held_by": "1 hydrogen bond between its O and the face's H and 1 hydrogen bond between its H and the face's O", "shortest_distances_Å": {"its O to the face's H": 1.59, "its H to the face's O": 1.91}, "bader_charge_of_the_bound_molecule_e": 0.04, "binding_energy_eV": {"r²SCAN+rVV10": -1.0, "rev-vdW-DF2": -0.98, "optB88-vdW": -1.11, "HSE06-D3(BJ)": -1.01, "ωB97M-V": -0.96, "spread": "0.15 eV (15%)"}, "vibrations": "calculated", "desorption": {"log10_prefactor_per_second_at_250_C": 17.0, "log10_rate_constant_per_second": {"r²SCAN+rVV10": [6.3, 8.3, 9.7], "rev-vdW-DF2": [6.5, 8.5, 9.9], "optB88-vdW": [5.0, 7.3, 8.8], "HSE06-D3(BJ)": [6.1, 8.2, 9.6], "ωB97M-V": [6.7, 8.7, 10.0], "spread": [1.7, 1.4, 1.2]}}}, "fastest_reaction_by_r²SCAN+rVV10_at_250_C": {"equation": "OH* + EtOH → OEt* + H₂O", "doubts": ["Some of these results are doubtful; see the notes after them."], "sort": "condensation of its O–H with the face's O–H group", "lengths_at_its_top_Å": {"O–H, parting": 1.16, "Si–O, forming": 1.79, "H–O, forming": 1.18}, "reaction_energy_with_the_by_product_in_the_gas_eV": {"r²SCAN+rVV10": -0.16, "rev-vdW-DF2": -0.16, "optB88-vdW": -0.21, "HSE06-D3(BJ)": -0.16, "ωB97M-V": -0.19, "spread": "0.05 eV (31%)"}, "desorption_barrier_of_the_by_product_eV": "The products lie under 0.1 eV higher apart than where the path ended, which may be a strained state.", "vibrations": "calculated", "log10_prefactor_per_second_at_250_C": 11.5, "notes_on_the_results": {"doubts": ["A stretch of its way has no located saddle, and a higher one may lie there.", "One of its bonds parts where no saddle was located, so its saddle is that of another stage."]}}, "other_reactions": [{"equation": "EtOH → OEt* + H*, by O–H scission, opening one of the face's Si–O bonds", "notes_on_the_results": {"doubts": ["At 250 °C its product mostly falls back.", "A path with a saddle 0.37 eV lower was passed over, for its poorer product or its other stages."]}}]}}, "inhibitor_layers": {"Ru(0001)": {"form": "a layer of C₂H₅O from EtOH, held by O–Ru bonds (EtOH → C₂H₅O* + ½ H₂)", "molecules_in_the_cell": 9, "molecules_per_nm2": 5.7, "height_Å": 4.6, "bonds_to_the_face": {"O–Ru": {"for_each_molecule": 2.6, "mean_Å": 2.17}}, "share_of_the_face_hidden_from_above": 0.93, "widest_opening_from_above_Å": 1.1, "widest_opening_with_one_missing_Å": 1.6, "energy_of_adding_the_first_eV": {"r²SCAN+rVV10": -1.15, "rev-vdW-DF2": -1.01, "optB88-vdW": -1.08, "spread": "0.14 eV (12%)"}, "loss_by_heat": {"equation": "C₂H₅O* → C₂H₄O + H*", "doubts": ["Some of these results are doubtful; see the notes after them."], "note": "In r²SCAN+rVV10 its top is crossed far faster than this, and the rate is set by the escape of what leaves.", "reaction_energy_with_the_by_product_adsorbed_eV": {"r²SCAN+rVV10": -0.02, "rev-vdW-DF2": -0.02, "optB88-vdW": 0.07, "spread": "0.09 eV"}, "reaction_energy_with_the_by_product_in_the_gas_eV": {"r²SCAN+rVV10": 1.34, "rev-vdW-DF2": 1.13, "optB88-vdW": 1.29, "spread": "0.21 eV (16%)"}, "vibrations": "calculated", "log10_rate_per_molecule_per_second": {"r²SCAN+rVV10": [3.2, 6.1, 8.0], "rev-vdW-DF2": [5.7, 8.0, 9.2], "optB88-vdW": [4.8, 7.2, 8.6], "spread": [2.5, 1.9, 1.2]}, "notes_on_the_results": {"doubts": ["The layer is crowded, in that its weakest molecule gains 0.6 eV less than a lone one in r²SCAN+rVV10. Any one molecule's loss can relieve that, so a fast loss may only thin the layer."]}}}, "SiO₂": {"form": "a layer of C₂H₅O from EtOH, held by O–Si bonds, in place of some of the face's OH (EtOH + OH* → C₂H₅O* + H₂O)", "molecules_in_the_cell": 5, "molecules_per_nm2": 3.4, "height_Å": 2.1, "bonds_to_the_face": {"O–Si": {"for_each_molecule": 1.0, "mean_Å": 1.61}}, "hydrogen_bonds": {"the face's O–H to its O": {"for_each_molecule": 0.2, "mean_Å": 2.04}}, "share_of_the_face_hidden_from_above": 0.62, "widest_opening_from_above_Å": 4.2, "widest_opening_with_one_missing_Å": 4.8, "face's_protons_left_in_the_cell": {"O–H": 1}, "energy_of_adding_the_first_eV": {"r²SCAN+rVV10": -0.2, "rev-vdW-DF2": -0.21, "optB88-vdW": -0.29, "HSE06-D3(BJ)": -0.23, "ωB97M-V": -0.24, "spread": "0.09 eV (45%)"}, "loss_by_heat": {"equation": "C₂H₅O* + H* → EtOH", "doubts": ["Some of these results are doubtful; see the notes after them."], "reaction_energy_with_the_by_product_in_the_gas_eV": {"r²SCAN+rVV10": 2.22, "rev-vdW-DF2": 2.04, "optB88-vdW": 2.22, "HSE06-D3(BJ)": 2.13, "ωB97M-V": 2.23, "spread": "0.19 eV (9%)"}, "vibrations": "calculated", "log10_rate_per_molecule_per_second": {"r²SCAN+rVV10": [-8.2, -3.4, -0.4], "rev-vdW-DF2": [-6.0, -1.8, 0.8], "optB88-vdW": [-8.2, -3.4, -0.2], "HSE06-D3(BJ)": [-7.1, -2.7, 0.0], "ωB97M-V": [-8.3, -3.6, -0.7], "spread": [2.3, 1.8, 1.5]}, "notes_on_the_results": {"doubts": ["Another proposed path, which might be lower, came to nothing in DFT.", "The step C₂H₅O* + H* → EtOH uses up a cell's 1 remaining acidic H, so by itself it can take at most 1 of its 5 molecules, and only thins the layer."]}}, "loss_by_H₂": {"equation": "C₂H₅O* + H₂ → EtOH + H*", "doubts": ["Some of these results are doubtful; see the notes after them."], "reaction_energy_with_the_by_product_in_the_gas_eV": {"r²SCAN+rVV10": 1.33, "rev-vdW-DF2": 1.22, "optB88-vdW": 1.37, "HSE06-D3(BJ)": 1.21, "ωB97M-V": 1.31, "spread": "0.16 eV (12%)"}, "vibrations": "calculated", "log10_rate_per_molecule_per_second": {"r²SCAN+rVV10": [-22.4, -17.4, -14.0], "rev-vdW-DF2": [-21.8, -16.9, -13.6], "optB88-vdW": [-22.5, -17.4, -14.0], "HSE06-D3(BJ)": [-22.2, -17.2, -13.8], "ωB97M-V": [-23.6, -18.4, -14.8], "spread": [1.8, 1.5, 1.2]}, "notes_on_the_results": {"doubts": ["One of its bonds parts where no saddle was located, so its saddle is that of another stage."]}}, "notes_on_the_results": {"doubts": ["By r²SCAN+rVV10 this form wouldn't be taken up in 100 s at 100 Pa and then stay for a second, between 100 and 300 °C, so the layer may not form."]}}}, "precursor_on_a_full_layer": {"Ru(0001)": {"note": "These take the layer as given, though r²SCAN+rVV10 doesn't show it to stay at 150 or 250 or 350 °C.", "cell": "1.57 nm², with 172 atoms in the slab and its layer, 2×2 k-points and a cutoff of 540 eV", "doubts": ["Some of these results are doubtful; see the notes after them."], "whole_molecule": {"held_by": "no bond or hydrogen bond, going by distances", "shortest_distances_Å": {"its O to an inhibitor's H": 2.62}, "height_of_its_Ru_above_the_undisturbed_layer's_highest_heavy_atom_Å": 2.7, "bader_charge_of_the_bound_molecule_e": -0.02, "binding_energy_eV": {"r²SCAN+rVV10": -0.47, "rev-vdW-DF2": -0.37, "optB88-vdW": -0.57, "spread": "0.20 eV (43%)"}, "vibrations": "estimated", "desorption": {"log10_rate_constant_per_second": {"r²SCAN+rVV10": ["at once", "at once", "at once"], "rev-vdW-DF2": ["at once", "at once", "at once"], "optB88-vdW": [12.1, "at once", "at once"]}}}, "fastest_reaction_by_r²SCAN+rVV10_at_250_C": {"equation": "Ru(tmm)(CO)₃ → C₇H₅O₃Ru* + H*, by C–H scission", "doubts": ["Some of these results are doubtful; see the notes after them."], "sort": "scission of one of its C–H bonds", "lengths_at_its_top_Å": {"C–H, parting": 1.68}, "reaction_energy_eV": {"r²SCAN+rVV10": 0.02, "rev-vdW-DF2": 0.45, "optB88-vdW": 0.33, "spread": "0.43 eV"}, "vibrations": "estimated", "log10_prefactor_per_second_at_250_C": 11.9, "notes_on_the_results": {"doubts": ["By r²SCAN+rVV10 at 250 °C its H could return within a second, so its rate holds only if that H is carried off.", "Its saddle wasn't followed down to the reactants and the products.", "The search moved inhibitors by up to 2.1 Å across the face, and the energies include that. No barrier to those moves was calculated, so the layer may block more than this shows."]}}, "notes_on_the_results": {"doubts": ["The whole precursor also has a lower state between the inhibitors. The rates don't wait in it, and so may be too high where it's cool."]}}, "SiO₂": "It wasn't calculated, since this layer isn't shown to stay at any of these temperatures, by any of the methods."}, "precursor_on_a_layer_with_one_molecule_missing": {"Ru(0001)": {"note": "These take the layer as given, though r²SCAN+rVV10 doesn't show it to stay at 150 or 250 or 350 °C.", "cell": "1.57 nm², with 164 atoms in the slab and its layer, 2×2 k-points and a cutoff of 540 eV", "whole_molecule": {"held_by": "no bond or hydrogen bond, going by distances", "shortest_distances_Å": {"its O to an inhibitor's H": 2.68}, "height_of_its_Ru_above_the_undisturbed_layer's_highest_heavy_atom_Å": 3.0, "bader_charge_of_the_bound_molecule_e": -0.01, "binding_energy_eV": {"r²SCAN+rVV10": -0.42, "rev-vdW-DF2": -0.33, "optB88-vdW": -0.53, "spread": "0.20 eV (48%)"}, "vibrations": "estimated", "desorption": {"log10_rate_constant_per_second": {"r²SCAN+rVV10": ["at once", "at once", "at once"], "rev-vdW-DF2": ["at once", "at once", "at once"], "optB88-vdW": [12.6, "at once", "at once"]}}}, "other_reactions": [{"equation": "Ru(tmm)(CO)₃ → C₇H₅O₃Ru* + H*, by C–H scission", "doubts": ["Its product was made from a whole precursor that had reached the metal, by moving one H atom, and no path to that form was searched.", "Some of these results are doubtful; see the notes after them."], "notes_on_the_results": {"doubts": ["The search moved inhibitors by up to 1.6 Å across the face, and the energies include that. No barrier to those moves was calculated, so the layer may block more than this shows."]}}], "notes_on_the_results": {"doubts": ["The whole precursor binds more strongly once it has entered between the inhibitors, which is listed as a reaction."]}}, "SiO₂": "It wasn't calculated, since this layer isn't shown to stay at any of these temperatures, by any of the methods."}, "comparison": {"about": "These are calculated steps on ideal slabs, and no forecast of whether or where a film grows, even where the methods agree. A rule that we built on such steps called 22 of 50 published cases of selective deposition rightly (44%), where always saying “no selectivity” gets 25. What follows comes from the same states as the rates above. The precursor's uptake is how often an empty site gains it for at least a second. Where the bound molecule stays that long, every collision is assumed to count, less any that a calculated saddle before that state turns back. Otherwise it's the collisions times the chance of its likeliest reaction that leaves its central atom there. It has a range where a product can fall back or carry that atom off, or where the whole molecule, if it ignored its neighbours, would fill most sites but leaves within a second, as the further step that uses that state up takes a second or no time. Where r²SCAN+rVV10 has a by-product leave within that second, its calculated exit is the further step, and gives no range. By our own criterion the inhibitor stays where a lone molecule takes the layer's form within 100 s at 100 Pa, and then can't return to the gas within a second. A form that loses an H to a metal, or an acidic one to a bare metallic nitride's N or a metal's adsorbed O (whose hop to the metal is assumed), stays instead unless it's over 0.2 eV uphill in free energy, with that H adsorbed or gone as H₂ at 0.1 Pa, and always where we lack the H's energy. The layer is then taken to be complete, unless heat removes one of its molecules, or takes one over the top of a scission on a metal (other than a β hydrogen's), within a second, which may only thin it, and the precursor then has no rate. Nor has it where a form that wouldn't last crosses such a top, or loses one of two fragments other than H, sooner than it returns to the gas. Otherwise, where no form stays the surface is taken to be clean, though a few molecules may still break there, and where only another form does, whose layer wasn't calculated, the precursor has no rate. A layer is full by our own cut-off on what a further molecule gains, and a missing molecule's site is as it was before the inhibitor came. Further bonds, cross-links and reactions of a molecule's leftover ligands are left out, and only a few sorts of loss were searched. A form that has given off a by-product is assumed not to return, though on a hydroxylated oxide it might, by taking a neighbouring OH's proton.", "the_inhibitor's_fate": {"Ru(0001)": {"r²SCAN+rVV10": ["thins or decomposes", "thins or decomposes", "thins or decomposes"], "rev-vdW-DF2": ["thins or decomposes", "thins or decomposes", "thins or decomposes"], "optB88-vdW": ["thins or decomposes", "thins or decomposes", "thins or decomposes"]}, "SiO₂": {"r²SCAN+rVV10": ["reacts too slowly to stay", "reacts too slowly to stay", "reacts too slowly to stay"], "rev-vdW-DF2": ["reacts too slowly to stay", "reacts too slowly to stay", "reacts too slowly to stay"], "optB88-vdW": ["reacts too slowly to stay", "reacts too slowly to stay", "reacts too slowly to stay"], "HSE06-D3(BJ)": ["reacts too slowly to stay", "reacts too slowly to stay", "reacts too slowly to stay"], "ωB97M-V": ["reacts too slowly to stay", "reacts too slowly to stay", "reacts too slowly to stay"]}}, "log10_of_the_precursor's_uptake_on_Ru(0001)_over_that_on_SiO₂": {"without the inhibitor": {"r²SCAN+rVV10": [7.6, 8.0, "7.0 to 9.6"], "rev-vdW-DF2": [8.5, "7.9 to 9.6", "7.5 to 11.0"], "optB88-vdW": [4.5, "4.7 to 6.4", "4.8 to 8.3"], "spread": [4.0, 3.3, 2.7]}}, "at_250_C": {"the inhibitor": "By r²SCAN+rVV10, on Ru(0001) the inhibitor thins or decomposes, and on SiO₂ it reacts too slowly to stay. On Ru(0001) the layer's form lasts only if the H that it loses is carried off. On Ru(0001) heat removes a better-held molecule of the layer in about 10^-6 s (C₂H₅O* → C₂H₄O + H*, +1.3 eV). What that leaves can differ from the calculated gap. On SiO₂ the inhibitor would react in about 10^2.5 s, so a longer dose or a slightly lower barrier would leave some of it.", "without the inhibitor": "By r²SCAN+rVV10, on Ru(0001) the precursor binds by 4.2 eV and stays, and is assumed to be taken up at every collision, which is an upper limit, as any barrier on its way in is left out. On Ru(0001) its bound state already has a bond far longer than in the gas, and so is partly reacted. On SiO₂ the precursor is taken up by reacting (O–H* + Ru(tmm)(CO)₃ → O–Ru(CO)₃(tmm·H)*), at about 10^-4 s⁻¹. Its calculated uptake is at least tenfold faster on Ru(0001) by all 3 methods."}}, "run_times": {"about": "Measured hours of all the calculations that this pair draws on, most of which other records share. A card is a GPU.", "programs": ["dft", "dft", "PET-MAD-S 1.6.0", "dft-python", "simple-dftd3 1.7"], "r²SCAN+rVV10": {"core_hours": 1820.91, "card_hours": 0.29}, "rev-vdW-DF2": {"core_hours": 281.56}, "optB88-vdW": {"core_hours": 278.44}, "HSE06-D3(BJ)": {"core_hours": 1.59, "card_hours": 0.15}, "ωB97M-V": {"core_hours": 5.57, "card_hours": 0.31}, "searches, and other runs": {"core_hours": 829.08, "card_hours": 0.37}}}